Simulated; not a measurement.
{"formula": "Fr2LiPuBr6", "space_group": "Fm-3m", "property": "magnetic ground state among collinear orders", "method": {"name": "r²SCAN+rVV10", "program": "dft", "known_error": "On compounds of Ce, Yb and the actinides in our tests, it told rightly whether a magnet has a net moment or is an antiferromagnet in 29 of 41, and gave moments to 30 of 43 that have no magnetic order."}, "notes": ["The moments are spins alone, and a site's is that within a sphere whose radius is about 0.4 of its atom's shortest bond.", "The values with spin–orbit coupling rest on a further run, with no atom moved and the spins started along c. All the others leave it out. A small change in an actinide's spin doesn't show that the coupling matters little.", "Nearly all the compounds of Fr from which the hull is built are copies of like elements' compounds, so a missing competing phase is likelier than usual.", "A partly filled 5f shell has several states in r²SCAN, and a calculation can end in one that is up to 0.1 eV per atom above the lowest, with another gap and another ranking of the magnetic orders.", "The moments on plutonium are the spins alone, without the orbital moment, which opposes the spin and is usually as large or larger. The real moments on plutonium, and their order, may be quite different, or they may vanish. With five 5f electrons plutonium's real moment is about 1 μB at most, and with six it is zero, so a larger spin here doesn't mean a larger real moment.", "r²SCAN puts the filled 5f levels of plutonium too high and the empty ones too low, so the real gap may be much wider than r²SCAN's, as it was by 1.5 to 2 eV in our tests of three dioxides.", "With spin–orbit coupling a gap in r²SCAN+rVV10 is usually too narrow, so it needn't be nearer the real one than the gap without."], "caution": "Some of these results are doubtful; see the notes after them.", "structure": {"cell": {"a": 11.138}, "sites": [["Fr", "8c", 0.25, 0.25, 0.25], ["Li", "4a", 0, 0, 0], ["Pu", "4b", 0.5, 0.5, 0.5], ["Br", "24e", 0.2441, 0, 0]], "relaxed_in": "r²SCAN+rVV10", "starting_structure": "a guess, made by putting other elements into another crystal's structure, with its cell estimated from like compounds, by learned potentials and a fit to DFT's volumes"}, "values": {"magnetic_order": "ferromagnetic", "kind_of_order_is_decided_in_this_method": false, "net_moment_μB_per_formula_unit": 5.0, "magnetisation_T": 0.17, "site_moments_μB": {"Pu": 4.78}, "with_spin_orbit": {"sizes_of_spin_moments_μB": {"Pu": 4.61}, "net_spin_moment_μB_per_formula_unit": 4.85}, "without_it_on_the_same_k_points": {"sizes_of_spin_moments_μB": {"Pu": 4.78}, "net_spin_moment_μB_per_formula_unit": 5.0}, "list_of_orders_from_another_structure_or_filling": [{"order": "spins opposed in none of the Pu–Pu pairs at 7.85 Å and half at 7.87 Å", "energy_meV_per_magnetic_atom": -11.8}, {"order": "spins opposed in all of the Pu–Pu pairs at 7.85 Å and half at 7.87 Å", "energy_meV_per_magnetic_atom": -11.7}, {"order": "parallel spins", "energy_meV_per_magnetic_atom": 0}, {"order": "spins opposed in none of the Pu–Pu pairs at 7.85 Å and all at 7.87 Å", "energy_meV_per_magnetic_atom": 0.7}]}, "ground_state": {"method": "r²SCAN+rVV10", "program": "dft", "energy_above_hull_meV_per_atom": 0}, "notes_on_the_results": {"notes": ["Opposed spins lay about as low or lower in the rougher runs, and that order may not have been relaxed in the structure by which parallel spins then gained, so the kind of order isn't decided.", "By their coarse meshes of k-points, the list's energies can be several meV off.", "The runs in the list of orders had another structure, spin state or filling of the orbitals than the ground state, so their energies don't measure the coupling of its spins.", "This is the lowest state found from 11 collinear starts. The list's distances and energies, per Pu, are from rougher runs with fewer k-points, on one structure close to the final one. With the two compared states relaxed and with the full k-points, the best other state lies 7.5 meV per Pu higher.", "Parallel spins gain 539 meV per Pu on leaving the crystal's symmetry, under which the electrons share a degenerate level's orbitals equally. That comes from filling some of those orbitals rather than others, together with the distortion, and mostly from the filling if the atoms hardly move.", "Spin–orbit coupling, which the search of orders leaves out, splits an f shell's levels by itself, so the real crystal may gain nothing by distorting.", "A distortion to a lower symmetry strains the crystal by up to 0.5% and shifts atoms by up to 0.02 Å, which is averaged out in the structure that is given."]}}